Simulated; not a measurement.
{"material": "amorphous Ta₅₄Si₂₅Zr₂₁ oxide", "nominal_atomic_percent": {"O": 69.42, "Si": 7.65, "Ta": 16.51, "Zr": 6.42}, "how_its_cells_were_made": "The learned potential PET-MAD-S 1.6 cooled 6 melts of about 99 atoms (starting temperature 4000 to 4500 K) at 88 to 98 K/ps, with its pressure corrected to DFT's, to 45% of their starting temperature, and then to 300 K in a few ps. VASP, in r²SCAN+rVV10 without spin, then relaxed each glass's atoms and volume at 0 K. Springs kept the hot anions from pairing. So fast a quench leaves more disorder than a real glass has, and the composition may really crystallise or unmix.", "cell": "Number 2 of 6. One cell's values scatter about the glass's.", "atoms_in_the_cell": {"O": 68, "Si": 7, "Ta": 16, "Zr": 7}, "structure": {"method": "A learned potential's quench, last relaxed in r²SCAN+rVV10 by our DFT code.", "cubic_cell_side_angstrom": 10.993, "positions_angstrom": {"O": [[6.67, 5.7, 7.76], [0.88, 10.77, 9.25], [0.58, 5.72, 2.53], [5.41, 2.4, 4.61], [4.56, 3.99, 10.09], [1.22, 1.79, 7.66], [7.72, 1.94, 0.1], [7.15, 7.06, 5.31], [3.31, 0.7, 9.23], [2.02, 2.74, 10.32], [2.19, 8.17, 1.9], [5.21, 9.84, 10.38], [10.81, 4.38, 10.11], [6.8, 4.88, 3.73], [7.6, 4.24, 10.12], [9.45, 4.21, 1.22], [4.88, 9.53, 2.26], [7.19, 10.35, 1.23], [9.69, 2.55, 8.92], [4.5, 2.27, 7.35], [10.1, 7.0, 0.31], [6.12, 7.67, 9.06], [2.99, 8.81, 4.54], [7.71, 2.32, 2.93], [4.33, 7.44, 6.41], [2.62, 9.21, 10.43], [10.44, 3.64, 6.54], [8.73, 1.92, 5.32], [1.64, 6.2, 0.28], [7.98, 10.5, 9.08], [1.56, 2.52, 2.02], [0.25, 1.55, 4.89], [3.7, 5.04, 5.87], [1.38, 5.39, 4.95], [3.38, 4.94, 3.12], [5.15, 6.84, 2.6], [6.21, 4.59, 1.45], [2.08, 0.44, 0.53], [1.07, 10.76, 3.02], [9.5, 8.68, 6.88], [3.31, 0.67, 3.67], [10.72, 1.81, 0.36], [10.21, 6.71, 5.62], [3.71, 9.17, 8.16], [3.52, 6.59, 8.75], [4.27, 7.07, 0.18], [1.51, 10.32, 6.7], [0.77, 5.6, 7.78], [2.62, 4.01, 8.12], [0.35, 8.15, 9.09], [8.97, 6.4, 3.36], [6.54, 10.9, 3.69], [7.33, 6.7, 0.61], [9.24, 6.5, 8.58], [7.29, 8.41, 3.02], [6.96, 8.98, 7.05], [6.91, 0.67, 6.72], [10.05, 0.2, 7.36], [4.25, 10.66, 6.03], [8.56, 10.21, 5.13], [10.33, 8.79, 3.55], [9.55, 0.19, 2.72], [10.85, 9.57, 1.03], [5.35, 2.32, 1.52], [10.1, 3.74, 4.03], [1.72, 7.61, 6.8], [2.49, 3.04, 4.65], [5.5, 1.75, 9.81]], "Si": [[6.44, 9.73, 2.51], [10.15, 2.7, 5.3], [2.3, 10.76, 10.03], [10.68, 9.99, 2.56], [1.33, 1.89, 0.53], [0.64, 0.29, 7.71], [2.78, 4.64, 4.59]], "Ta": [[1.75, 1.63, 3.68], [5.25, 1.19, 6.07], [4.43, 8.25, 9.73], [9.32, 2.93, 10.68], [8.33, 10.33, 7.24], [10.85, 5.43, 0.74], [6.15, 3.27, 3.06], [10.66, 7.27, 7.62], [6.16, 7.25, 6.85], [6.92, 6.41, 2.43], [8.26, 0.72, 3.93], [2.7, 5.92, 7.29], [6.08, 3.26, 10.98], [2.97, 9.13, 6.44], [10.56, 5.55, 4.11], [3.64, 2.61, 9.07]], "Zr": [[3.25, 6.48, 1.75], [0.86, 8.18, 0.05], [0.43, 3.55, 8.27], [8.84, 8.13, 4.77], [3.04, 9.77, 2.89], [7.54, 6.21, 9.59], [6.7, 0.11, 10.46]]}}, "density": {"method": "The volume that VASP's r²SCAN+rVV10 gave after the learned potential's quench.", "known_error": "It was 4% from the measured density (root mean square) in 45 oxide glasses and dense films.", "g_per_cm3": 6.02}, "thermal_conductivity": {"method": "Calculated by the harmonic theory of Allen and Feldman, in r²SCAN+rVV10 without spin, by our plane-wave PAW DFT code. That relaxed the cell's atoms again at its volume, to 0.003 eV/Å, and found its force constants by perturbation theory, at 500 eV and Γ. They were interpolated to 4×4×4 wavevectors, with the long-ranged forces of the Born charges. A mode's diffusivity sums its couplings to the others by the heat flux, and we gave that sum's delta function a Gaussian's standard deviation of 1.2 meV, which is four spacings of the lower half of the modes. The modes have Bose–Einstein statistics, and the structure is frozen at every temperature. Anharmonicity, the long free paths of sound waves, any electrons' heat and a film's interfaces are left out.", "known_error": "It usually reads low, and it failed its check on films. For about 55 bulk oxide glasses at room temperature, it gave a median 0.8 of the measured value, and 0.65 to 1.1 for eight in ten. About a quarter of those were measured as diffusivities, which we multiplied by our own heat capacities. For 19 oxide and nitride films the median was 0.8 too, but that range was 0.5 to 1.6, and it predicted the changes between one laboratory's films no better than assuming none. In–Zn and In–Ga–Zn oxides read 0.45 to 0.75, and no oxide of Hf or Zr could be checked. Other temperatures are nearly unchecked, and the cold values can be much lower still, as Si₃N₄'s was at 100 K.", "at_300_k_w_per_m_k": 0.68, "along_x_y_and_z_at_300_k_w_per_m_k": [0.622, 0.689, 0.73], "by_temperature_w_per_m_k": {"100 K": 0.366, "150 K": 0.486, "200 K": 0.57, "250 K": 0.633, "300 K": 0.68, "400 K": 0.744, "500 K": 0.783, "600 K": 0.807}}, "dielectric_response": {"method": "Perturbation theory in r²SCAN+rVV10 by our DFT code, on a shifted 2×2×2 mesh, with the ions' part from the harmonic modes at Γ. One soft mode can dominate that part in a cell.", "known_error": "These weren't themselves checked against measurements. In 356 oxide cells both constants were a median 2% above those of a method in VASP, whose static constant erred by about 25% against measured oxides. That one was 1.6 to 1.8 times too high for five of nine films with much La or Zr, and only 0.4 to 0.6 of the four highest measured constants, those of Nb₂O₅, SrTa₂O₆, LaLuO₃ and a bismuth borate.", "electronic_dielectric_constant": 3.86, "static_dielectric_constant": 14.6, "mean_born_charges_e": {"O": -2.31, "Si": 3.86, "Ta": 5.84, "Zr": 5.19}}, "run_times": ["r²SCAN+rVV10 relaxation, perturbation theory with a field and Allen–Feldman sums in our DFT code (98 atoms): 527 s on 16 vCPUs (AMD EPYC)."]}